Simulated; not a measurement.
{"formula": "CaS", "space_group": "Fm-3m", "property": "the optical frequencies, with the atoms that move in each", "method": {"name": "lattice dynamics at Γ, starting from the crystal as relaxed in r²SCAN+rVV10", "program": "our DFT code", "run_in": "r²SCAN+rVV10", "as_run": ["Our DFT code calculated the vibrations at Γ from displacements in r²SCAN+rVV10, for the relaxed crystal."], "in_general": "The harmonic frequencies at the zone centre of the primitive cell are calculated in the ground state's own method and magnetic order, for a metal or an insulator. They leave out the longitudinal shift, anharmonicity and the rest of the zone, so they can't show that a crystal is stable. Against 15 or more crystals' measurements, r²SCAN's and HSE06's highest frequency was typically 2 or 3% off, more if soft. Our DFT code gives the force constants, or VASP the forces on displaced atoms, from which our own scripts take them. The scripts impose the crystal's symmetry and the acoustic sum rule, and find the modes."}, "notes": ["Our DFT code calculated the vibrations at Γ from displacements in r²SCAN+rVV10, for the relaxed crystal."], "structure": {"cell": {"a": 5.674}, "sites": [["Ca", "4a", 0, 0, 0], ["S", "4b", 0.5, 0.5, 0.5]], "relaxed_in": "r²SCAN+rVV10", "starting_structure": "a measured one from the Crystallography Open Database"}, "values": {"lowest_optical_vibration_at_Γ_in_cm⁻¹": 235, "highest_vibration_at_Γ_without_the_longitudinal_shift_in_cm⁻¹": 235}, "notes_on_the_results": {"notes": ["Optical vibrations at Γ in cm⁻¹: 235 (×3). Its kinetic energy is 56% S and 44% Ca. In a polar crystal these are the transverse frequencies.", "Each element's frequency in cm⁻¹, if one of its atoms moved in every primitive cell, all in step, with the other atoms held, as a root mean square over sites and directions: Ca 157 and S 175. The root mean square of all the frequencies at Γ, with the three acoustic ones as zero, is 166 cm⁻¹."]}, "run_times": {"this_calculation": ["Our DFT code, r²SCAN+rVV10 finite-difference Γ-point phonons with their ground state (2 atoms, 6×6×6 k-mesh): 24 s on 4 vCPUs (Intel Xeon)."]}}